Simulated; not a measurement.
{"formula": "Y3NS3", "space_group": "Pnma", "property": "Bader charges", "method": {"name": "r²SCAN, with Bader's analysis of the density", "program": "our DFT code", "known_error": "In our tests on over 100 crystals, our DFT code's and VASP's mean charges of an element differed by 0.01 e in the median, and by about 0.3 e at most, in perchlorates, where our DFT code's match a calculation with all the electrons."}, "notes": ["Sites are numbered by element in the order of the structure's list, and are given only where an element's atoms differ by 0.05 e or more.", "A Bader charge is not an oxidation state: in a salt it's usually smaller, and in an alloy it also counts how the atoms share the space.", "Our own script averages the atoms' charges, and gives any maximum of the density on a bond between two like atoms of a non-metal or metalloid to those atoms.", "The remaining notes are on the crystal's structure and ground state.", "The gap in r²SCAN is typically 20 to 30% too narrow, by our tests."], "caution": "The crystal's structure or ground state is in some doubt; see the notes after the results.", "structure": {"cell": {"a": 11.947, "b": 3.82, "c": 12.906}, "sites": [["Y", "4c", 0.0486, 0.25, 0.1419], ["Y", "4c", 0.0644, 0.25, 0.6324], ["Y", "4c", 0.2101, 0.25, 0.8589], ["N", "4c", 0.033, 0.25, 0.798], ["S", "4c", 0.0947, 0.25, 0.4033], ["S", "4c", 0.2764, 0.25, 0.1919], ["S", "4c", 0.3673, 0.25, 0.4904]], "relaxed_in": "r²SCAN", "starting_structure": "a calculated one from the Alexandria database"}, "values": {"mean_charges_e": {"Y": 2.02, "N": -1.82, "S": -1.42}, "charges_of_unlike_sites_e": {"S1": -1.45, "S2": -1.42, "S3": -1.38}, "mean_basin_volumes_Å3": {"Y": 14.4, "N": 16.6, "S": 29.1}}, "ground_state": {"method": "r²SCAN", "program": "our DFT code", "energy_above_hull_meV_per_atom": 9, "magnetic_order": "none"}, "notes_on_the_results": {"notes": ["The remaining notes are on the crystal's structure and ground state.", "Learned potentials relaxed some other structures of this formula and put them higher, and DFT didn't calculate them, so one may still be lower."]}, "run_times": {"this_property": ["Our DFT code, r²SCAN single point with Bader charges (28 atoms, 84 k-points): 12 s on 16 vCPUs (AMD EPYC)."]}}